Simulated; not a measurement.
{"formula": "Ti5S8", "space_group": "Cm", "property": "Bader charges", "method": {"name": "r²SCAN+rVV10, with Bader's analysis of the density", "program": "our DFT code", "known_error": "In our tests on over 100 crystals, our DFT code's and VASP's mean charges of an element differed by 0.01 e in the median, and by about 0.3 e at most, in perchlorates, where our DFT code's match a calculation with all the electrons."}, "notes": ["Sites are numbered by element in the order of the structure's list, and are given only where an element's atoms differ by 0.05 e or more.", "A Bader charge is not an oxidation state: in a salt it's usually smaller, and in an alloy it also counts how the atoms share the space.", "Our own script averages the atoms' charges, and gives any maximum of the density on a bond between two like atoms of a non-metal or metalloid to those atoms.", "Electrons between the atoms, as in an electride, count as an atom's unless the density has a maximum there.", "The remaining notes are on the crystal's structure and ground state.", "Without a U, r²SCAN+rVV10 can turn an insulating sulfide or selenide with moments into a metal, as r²SCAN did GaV₄S₈ in our tests, though most such metals had no gap in HSE06 either."], "caution": "The crystal's structure or ground state is in some doubt; see the notes after the results.", "values": {"mean_charges_e": {"Ti": 1.73, "S": -1.08}, "charges_of_unlike_sites_e": {"Ti1": 1.75, "Ti2": 1.62, "Ti3": 1.75, "Ti4": 1.75, "Ti5": 1.78, "S1": -1.16, "S2": -1.13, "S3": -0.97, "S4": -0.95, "S5": -1.31, "S6": -1.23, "S7": -0.95, "S8": -0.96}, "mean_basin_volumes_Å3": {"Ti": 9.1, "S": 23.7}}, "structure": {"cell": {"a": 23.906, "b": 3.416, "c": 5.927, "beta": 103.83}, "sites": [["Ti", "2a", 0, 0, 0], ["Ti", "2a", 0.1201, 0, 0.4598], ["Ti", "2a", 0.2535, 0, 0.5898], ["Ti", "2a", 0.5038, 0, 0.5039], ["Ti", "2a", 0.7525, 0, 0.1034], ["S", "2a", 0.0654, 0, 0.7435], ["S", "2a", 0.1888, 0, 0.2016], ["S", "2a", 0.3107, 0, 0.9859], ["S", "2a", 0.4411, 0, 0.7774], ["S", "2a", 0.5653, 0, 0.2224], ["S", "2a", 0.6876, 0, 0.6989], ["S", "2a", 0.8136, 0, 0.4874], ["S", "2a", 0.943, 0, 0.2826]], "relaxed_in": "r²SCAN+rVV10", "starting_structure": "a calculated one from the Alexandria database"}, "ground_state": {"method": "r²SCAN+rVV10", "program": "our DFT code", "energy_above_hull_meV_per_atom": 41, "magnetic_order": "antiferromagnetic"}, "notes_on_the_results": {"notes": ["The remaining notes are on the crystal's structure and ground state.", "Another structure of this formula, one from the Materials Project in space group C2/m, lies 38 meV per atom below the crystal.", "Only some starts reach its moments, and DFT often gives such a metal moments that the real one lacks, so this one's may not be real."]}, "run_times": {"this_property": ["Our DFT code, r²SCAN+rVV10 single point with Bader charges (26 atoms, 240 k-points, spin-polarised): 4.1 min on 16 vCPUs (AMD EPYC)."]}}